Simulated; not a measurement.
{"formula": "CaNpTiO6", "space_group": "P-31c", "property": "refractive index and optical absorption", "method": {"name": "r²SCAN by independent particles, moved to HSE06's gap, without excitons, local fields, phonons or spin–orbit coupling", "program": "dft", "known_error": "We have no test on magnets, and in our tests on 54 other crystals with direct gaps over 1.2 eV, it missed the refractive index measured below the gap by 3% on average."}, "notes": ["In a magnet one shift for all transitions is crude, and those within an ion's own shell, which colour many such crystals, are missing. With Np, spin–orbit coupling could lower the edge by anything from almost nothing to about 1.2 eV, and no value from this spectrum is corrected for that. If p, d or f levels of Np form a band edge, spin–orbit coupling mixes them, which can brighten a weak or forbidden transition, though not one that parity forbids, and can shrink the spread between polarisations. r²SCAN misplaces the f levels of Np, so the transitions from or to them are unreliable.", "Spin–orbit coupling, which is left out, splits a partly filled f shell, and may change the gap and this spectrum markedly.", "The onsets share the error of HSE06's gap. We have no test on such magnets, and in our tests on four magnetic dioxides of actinides HSE06 missed the measured gap by 0.3 eV on average.", "Coordinates of k are in the reciprocal axes of the conventional cell.", "The remaining notes are on the crystal's structure and ground state.", "A partly filled 5f shell has several states in r²SCAN, and a calculation can end in one that is up to 0.1 eV per atom above the lowest, with another gap and another ranking of the magnetic orders.", "The ground state's moments on neptunium are the spins alone, without the orbital moments that spin–orbit coupling brings. The real moments on neptunium, and their order, may be quite different, or they may vanish.", "r²SCAN puts the filled 5f levels of neptunium too high and the empty ones too low, so the real gap may be much wider than r²SCAN's, as it was by 1.5 to 2 eV in our tests of three dioxides.", "With spin–orbit coupling a gap in r²SCAN is usually too narrow, so it needn't be nearer the real one than the gap without.", "r²SCAN can choose the wrong magnetic order, or give one to a crystal that really has none."], "caution": "Some of these results are doubtful; see the notes after them.", "values": {"refractive_index_at_long_wavelengths": 2.09, "electronic_permittivity": 4.38, "refractive_index_at_589_nm": 2.15, "refractive_index_at_589_nm_by_polarisation": {"across c": 2.24, "along c": 1.96}, "birefringence_at_long_wavelengths": 0.252, "birefringence_at_589_nm": 0.282, "abbe_number": 25, "onset_of_direct_absorption_at_1_per_μm_eV": 4.69, "onset_above_band_gap_eV": 1.09, "onset_of_direct_absorption_at_10_per_μm_eV": 4.86, "direct_absorption_at_589_nm_per_μm": 0, "efficiency_of_an_ideal_solar_cell_0.5_μm_thick_by_direct_absorption_percent": 0.1}, "structure": {"cell": {"a": 5.376, "c": 9.767}, "sites": [["Ca", "2b", 0, 0, 0], ["Np", "2c", "1/3", "2/3", 0.25], ["Ti", "2d", "2/3", "1/3", 0.25], ["O", "12i", 0.0125, 0.3712, 0.6419]], "relaxed_in": "r²SCAN", "starting_structure": "a calculated one from the Alexandria database"}, "ground_state": {"method": "r²SCAN", "program": "dft", "energy_above_hull_meV_per_atom": 34, "magnetic_order": "ferromagnetic", "kind_of_order_is_decided_in_this_method": false}, "notes_on_the_results": {"notes": ["Every transition is moved up by 1.81 eV, which makes the least direct gap 3.75 eV, as in HSE06. The band gap in HSE06 is 3.60 eV, and without phonons nothing is absorbed between the two.", "The transition across r²SCAN's least direct gap, at a point near k = (0.33, 0, 0), is forbidden or nearly so: its Kane energy 2|p|²/m is under 0.01 eV. The first transition at that point whose mean Kane energy is 1 eV or more lies 2.01 eV higher.", "Direct absorption that is under 1 per μm, but can still matter in a thick piece, begins at the least direct gap of 3.75 eV.", "Some polarisation reaches 1 per μm at 3.80 eV, but from 4.30 to 4.68 eV none does, and only at 4.71 eV do they all. By axis, it is first reached at 4.69 eV across c and 3.80 eV along c. In between, the strongest absorption falls back to 0.00 per μm, at 4.11 eV.", "Up to 11 eV, the mean ε₂, smoothed by 0.1 eV, has peaks of 5.2 at 5.8 eV, 6.2 at 6.7 eV, 4.5 at 9.1 eV and 5.5 at 9.9 eV.", "A weaker band lies below the main absorption, and the onset at 1 per μm may be either's.", "The remaining notes are on the crystal's structure and ground state.", "The magnetic order is undecided, since the lowest states are too close to rank with confidence."]}, "run_times": {"this_property": ["HSE06 single point with band energies, 2 runs (18 atoms, 48 k-points, bands at 3 k-points, spin-polarised): 3.8 to 4.3 min each on 16 vCPUs.", "PBEsol+U single point, 2 runs (18 atoms, 12 k-points, spin-polarised): 13 to 14 s each on 4 vCPUs (Intel Xeon).", "PBEsol+U search for the lowest filling of the orbitals (18 atoms, 12 k-points, spin-polarised, light settings): 89 s on 4 vCPUs (Intel Xeon).", "r²SCAN single point with independent-particle optics, 2 runs (18 atoms, 196 k-points, spin-polarised): 43 s (1 k-point for the optics, 70 empty bands) and 7.9 min (98 empty bands, k·p interpolation between the k-points) on 16 vCPUs (Intel Xeon).", "Together these used 4.6 vCPU-hours."]}}